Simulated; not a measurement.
{"film": "amorphous In–Ga–Zn oxide (In:Ga:Zn = 2:1:3)", "defect": "one added H", "method": "Plane-wave PAW DFT in VASP 6.6.1, with the potentials In_d, Ga_d_GW, Zn, O and H, at 450 eV, in a periodic amorphous cell of about 72 metal atoms, made self-consistent at the one k-point (¼, ¼, ¼). Each run begins with a rough one in PBEsol, which in a charged cell gives a BRMIX warning, as it starts from neutral atoms. Every run is a single point at a structure that r²SCAN relaxed in our DFT code, in a cell that a learned potential had quenched. A defect's structure is a minimum from a search about one site. It needn't be the lowest there, nor its charge the stable one. The cell has one defect for about 100 O, and a uniform background cancels any charge. Its O are matched to the perfect film's by the least movement, which also names any vacant site, and a distance from the defect is from the nearest of that site and its H. r²SCAN and LAK are meta-GGAs, and HSE06 is a screened hybrid. A shift is a core electron's binding energy, as XPS sees it, less its element's mean in the perfect cell. An initial-state shift has no hole, and is that of the depth of r²SCAN's 1s level, for the metals too. A shift with the hole comes from the cost in total energy of taking an electron from one atom's O 1s, In 3d, Ga 2p or Zn 2p shell and out of the cell, while the valence electrons relax, without spin, and the atoms and the other core electrons are held. That cost less the 1s level's depth is set against its mean over eight O, or two atoms of that metal, drawn at random from the perfect cell, and the difference is added to the initial-state shift. A defect's cell is aligned with the perfect one on the levels of the half of the atoms that lie furthest from the defect. The atoms described are any hydroxyl's O, the nearest metal to any H on metal and, where electrons are trapped, the nearby metal or pair of metals whose spheres gain most s electrons in r²SCAN. Beside an H, those must also match the metals that hold the electrons in our DFT code. If that leaves no O or no metal, the most changed one is added, which is that within 4 Å whose 1s level the defect moves most, up or down. In, Ga and Zn count as bonded to O within 2.65, 2.35 and 2.5 Å, and to H within 2.45, 2.2 and 2.25, and H to O within 1.3.", "film's_making": "The film is modelled by 7 cubic, periodic and stoichiometric cells of 162 atoms, with no surface and no hydrogen of their own. A learned potential cooled each from a melt, at 10 K/ps from 1,900 to 700 K, at no pressure. 3 more of this film's cells were dropped for beginning to crystallise. r²SCAN relaxed the cells to zero pressure, though a cube keeps a shear stress of about 1 GPa, and aged them: it put a vacancy (neutral, and +2) or a proton at each O, or a hydride beside each metal atom, relaxed, undid that and relaxed again, and kept any form that was over 0.04 eV lower with no O–O or metal–metal bond. A wider search can still find lower ones. A sputtered or ALD film isn't made so, and its structure may differ.", "known_errors": "An initial-state shift can have the wrong sign beside a defect: in our first 450 or so defects, r²SCAN's hole added 0.4 to 1.0 eV at a hydroxyl, and took 0.3 to 1.0 eV from a metal with trapped electrons, 0.2 ± 0.1 from a hydride's metal and 0.1 ± 0.2 from an O beside a vacancy. Beside a charged defect that was alone, with no free carriers, the shifts would be roughly 0.2 eV higher for each positive charge and lower for each negative one, which can be 100% of them, and that isn't added. The few drawn atoms leave the zero of the shifts with a hole unsure by about 0.04 eV, or 8% of a shift of 0.5 eV. In five defects' cells, a cutoff of 600 eV or four k-points moved r²SCAN's shifts by at most 0.01 eV, or 2% of their mean size. Between gases, such shifts were within about 5% of those of PySCF with all electrons, though each metal had only two or three gases. No larger cell was tried, and no second code has repeated a film.", "lab_check": "Against hydroxyls' measured O 1s shifts in eight crystalline hydroxides and oxyhydroxides, r²SCAN's were 14% (0.16 eV) off on average, mostly too small, which passes our bar of 25%. LAK's and HSE06's were 12% off. In amorphous InGaZnO₄, ZnGa₂O₄ and ZnAl₂O₄, seven separations of O 1s from a metal's line, less the same in that metal's own oxide, were 92% (0.23 eV) off in r²SCAN, which misses that bar, though the sources themselves scatter by 0.1 to 0.3 eV. The shifts of metal–metal bonds in GaSe and InSe had the right sign and were 33% too small, but are too few for a test. No shift at a vacancy or a hydride was checked.", "series": "XPS shifts: added H atoms in amorphous In–Ga–Zn oxide (In:Ga:Zn = 2:1:3)", "cell": {"name": "cell 6, site 119", "atoms_with_no_defect": "In24 Ga12 Zn36 O90", "side_Å": 12.56, "film's_density_g/cm³": 6.06}, "charge": "−1", "hydrogen_is": "a hydroxyl", "atoms_within_4_Å_of_the_defect_or_described_below,_by_their_numbers_in_this_cell,_xyz_in_Å": "H 162: 0.00 0.00 0.00; O 161: -0.72 0.60 -0.30; O 154: 0.80 -1.18 0.76; In 22: -1.00 -0.84 1.92; In 17: 0.69 -1.89 -1.40; O 146: -0.07 1.13 2.25; Zn 40: -0.10 1.52 -2.02; Zn 42: 1.85 0.75 1.64; O 93: 1.46 0.08 -2.15; Zn 61: -1.20 2.17 0.94; O 80: -1.42 -1.91 -1.31; In 20: -2.68 -0.16 -0.98; O 82: -2.90 -0.37 1.18; O 92: -1.03 3.00 -1.02; O 119: -1.72 0.63 -2.88; O 81: 3.49 0.23 0.66; In 5: 2.77 -1.93 1.31; O 76: 2.76 -2.25 -1.02; O 83: -1.84 -2.90 1.46; Ga 29: -1.50 -3.42 -0.27; In 19: 3.52 -0.23 -1.41; In 16: 0.90 3.94 0.03; Zn 53: 2.89 2.97 -1.08", "about_this_form": ["Its H is bonded as at charge +1, and metals nearby trap the two further electrons. Except in Ga-rich films with no In, such forms nearly always lie over their site's form at +1 in HSE06, even with the Fermi level at the conduction edge."], "atoms": [{"line": "O 1s of atom 161", "is": "a hydroxyl's O", "neighbours_(and_how_many_O_each_metal_has)": "Zn at 2.05 Å (5 O), Zn at 2.06 Å (5 O), In at 2.21 Å (6 O); H at 0.985 Å", "from_the_defect_Å": 0.98, "in_the_perfect_film": "Zn at 1.94 Å (4 O), Zn at 1.94 Å (5 O), Zn at 2.10 Å (4 O), In at 2.19 Å (6 O)", "moved_from_there_Å": 1.36, "initial-state_shift_in_r²SCAN_eV": 0.02, "of_which_the_change_from_the_perfect_film_eV": 0.77, "shift_with_the_hole_eV": {"r²SCAN": 0.65, "LAK": 0.75, "HSE06": 0.63}}, {"line": "In 3d of atom 16", "is": "a metal with a share of the trapped electrons", "neighbours": "O at 2.09, 2.13, 2.30 and 2.39 Å; nearest metal Zn at 2.49 Å", "from_the_defect_Å": 4.04, "in_the_perfect_film": "O at 2.03, 2.05, 2.07, 2.13 and 2.57 Å; nearest metal Zn at 2.90 Å", "moved_from_there_Å": 0.32, "s_electrons_gained_in_r²SCAN": 0.14, "initial-state_shift_in_r²SCAN_eV": -0.17, "of_which_the_change_from_the_perfect_film_eV": -0.49, "shift_with_the_hole_eV": {"r²SCAN": -0.62, "LAK": -0.66, "HSE06": -0.71}}, {"line": "Zn 2p of atom 53", "is": "a metal with a share of the trapped electrons", "neighbours": "O at 1.92, 2.03 and 2.11 Å; nearest metal In at 2.49 Å", "from_the_defect_Å": 4.28, "in_the_perfect_film": "O at 1.88, 1.90, 1.98 and 2.03 Å; nearest metal In at 2.81 Å", "moved_from_there_Å": 0.29, "s_electrons_gained_in_r²SCAN": 0.06, "initial-state_shift_in_r²SCAN_eV": 0.68, "of_which_the_change_from_the_perfect_film_eV": 0.55, "shift_with_the_hole_eV": {"r²SCAN": -0.02, "LAK": -0.12, "HSE06": -0.05}}], "other_atoms_within_4_Å": {"columns": "the atom (and its neighbours), its distance from the defect in Å, its initial-state shift in r²SCAN, and the change in that from the perfect film, in eV", "rows": ["O 154 (In3Zn) 1.61 0.02 -0.14", "In 22 (5 O) 2.32 0.32 0.10", "In 17 (6 O) 2.46 0.22 0.10", "O 146 (InGaZn2) 2.52 0.04 -0.21", "Zn 40 (5 O) 2.53 -0.23 -0.02", "Zn 42 (5 O) 2.58 0.36 0.16", "O 93 (In2Zn2) 2.60 0.30 0.01", "Zn 61 (5 O, was 4 O) 2.65 -0.62 -0.16", "O 80 (In2Ga) 2.72 -0.14 -0.19", "In 20 (6 O) 2.86 -0.24 0.18", "O 82 (In2Zn2) 3.16 -0.38 -0.03", "O 92 (InZn4, was InZn3) 3.33 -1.15 -1.69", "O 119 (In3Zn) 3.41 -0.26 0.07", "O 81 (In2Zn2) 3.56 0.28 0.01", "In 5 (6 O) 3.62 -0.17 0.20", "O 76 (In4) 3.71 0.30 0.06", "O 83 (InGaZn2) 3.73 0.40 -0.05", "Ga 29 (4 O) 3.75 0.07 -0.11", "In 19 (5 O, was 6 O) 3.80 0.10 -0.03"]}, "initial-state_shifts_in_r²SCAN_of_the_cell's_89_O_other_than_a_hydroxyl's": {"mean_change_from_the_perfect_film_of_the_10_within_4_Å_eV": -0.22, "greatest_eV": {"here": 0.91, "at_the_same_sites_in_the_perfect_film": 0.96}, "number_over_+0.8_eV": {"here": 1, "at_the_same_sites_in_the_perfect_film": 1}}, "rough_addition_to_the_shifts_beside_the_defect_if_it_were_alone,_with_no_background_or_free_carriers,_as_a_point_charge_in_the_film's_calculated_static_permittivity_eV": -0.19, "mean_seconds_for_one_hole_on_16_vCPUs,_with_the_last_two_starting_from_r²SCAN's_orbitals": {"the start in PBEsol": 194, "r²SCAN": 347, "LAK": 456, "HSE06": 2120}, "run_times": ["r²SCAN ground state, with core levels and field gradients, in VASP, 2 runs (162 to 163 atoms): 591 to 612 s each on 16 vCPUs (AMD EPYC, Intel Xeon).", "single points with a core hole in r²SCAN, then LAK, then HSE06, in VASP, 3 runs (163 atoms): 2,543 to 3,584 s each on 16 vCPUs (AMD EPYC, Intel Xeon).", "LAK ground state, with core levels and field gradients, in VASP (163 atoms): 686 s on 16 vCPUs (Intel Xeon).", "HSE06 ground state, with core levels and field gradients, in VASP (163 atoms): 2,123 s on 16 vCPUs (Intel Xeon)."]}